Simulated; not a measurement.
{"formula": "SrCr5S8", "space_group": "Cm", "property": "band gap", "method": {"name": "HSE06, without phonons or spin–orbit coupling", "program": "dft", "known_error": "In our tests on 44 magnetic insulators of 3d metals, HSE06 missed the measured gap, mostly an edge of absorption, by 0.7 eV on average, and was usually too wide."}, "notes": ["The least direct gap is taken within one spin.", "HSE06's band edges were sought on its k-mesh, at points where the ground state's bands lie at or near their edges, and where its own levels pointed to a narrower gap. So a place that symmetry doesn't fix is usually taken from those bands, and is only rough.", "HSE06 can open a false gap in a magnetic chalcogenide, pnictide or intermetallic compound of V, Cr, Fe, Co or Ni that is really a metal, or make a real gap far too wide: in one of our tests three times the measured one.", "Coordinates of k are in the reciprocal axes of the conventional cell.", "The remaining notes are on the crystal's structure and ground state.", "Without a U, r²SCAN can turn an insulating sulfide or selenide with moments into a metal, as r²SCAN did GaV₄S₈ in our tests, though most such metals had no gap in HSE06 either.", "r²SCAN can give a metal moments that are too large, or that the real one lacks, and can choose the wrong order.", "r²SCAN's large moments on Cr made several metals' volumes over 5% too large in our tests."], "caution": "The crystal's structure or ground state is in some doubt; see the notes after the results.", "values": {"band_gap_eV": 0.11, "gap_type": "indirect", "valence_top_at": "zone-boundary point k = (1, 0, 0)", "conduction_bottom_at": "zone-boundary point k = (0.5, 0.5, −0.5)", "least_direct_gap_eV": 0.29, "least_direct_gap_at": "near k = (0.47, 0, 0.38)"}, "structure": {"cell": {"a": 17.784, "b": 3.552, "c": 8.408, "beta": 106.62}, "sites": [["Sr", "2a", 0, 0, 0], ["Cr", "2a", 0.1325, 0, 0.4738], ["Cr", "2a", 0.1852, 0, 0.8495], ["Cr", "2a", 0.478, 0, 0.5098], ["Cr", "2a", 0.774, 0, 0.1764], ["Cr", "2a", 0.8223, 0, 0.5458], ["S", "2a", 0.053, 0, 0.6645], ["S", "2a", 0.2428, 0, 0.3588], ["S", "2a", 0.3135, 0, 0.0298], ["S", "2a", 0.4005, 0, 0.7081], ["S", "2a", 0.552, 0, 0.3092], ["S", "2a", 0.6441, 0, 0.0028], ["S", "2a", 0.713, 0, 0.6645], ["S", "2a", 0.9021, 0, 0.3633]], "relaxed_in": "r²SCAN", "starting_structure": "a calculated one from the Alexandria database"}, "ground_state": {"method": "r²SCAN", "program": "dft", "energy_above_hull_meV_per_atom": 35, "band_gap_eV": 0.0, "magnetic_order": "ferrimagnetic", "kind_of_order_is_decided_in_this_method": false}, "notes_on_the_results": {"notes": ["Both edges belong to the majority spin.", "The remaining notes are on the crystal's structure and ground state.", "The magnetic order is undecided, since the lowest states are too close to rank with confidence.", "The ground state's Fermi level lies about 0.3 eV above a gap of about 0.6 eV, with 1 electron between them for every 14 atoms."]}, "run_times": {"this_property": ["HSE06 single point with band energies, 4 runs (14 atoms, 80 k-points, spin-polarised): from 81 s (bands at 12 k-points) to 1.9 min (bands at 10 k-points) on 16 vCPUs (AMD EPYC), summing to 6.7 min.", "HSE06 single point with band energies (14 atoms, 80 k-points, bands at 12 k-points, spin-polarised): 1.8 min on 32 vCPUs (AMD EPYC).", "PBEsol+U single point, 6 runs (14 atoms, 15 k-points, spin-polarised): 11 to 16 s each on 4 vCPUs (AMD EPYC), summing to 83 s.", "PBEsol+U search for the lowest filling of the orbitals (14 atoms, 15 k-points, spin-polarised, light settings): 97 s on 4 vCPUs (AMD EPYC).", "Together these used 2.9 vCPU-hours."]}}